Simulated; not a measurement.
{"formula": "LaVN2", "space_group": "C2", "property": "plasma frequency and Fermi velocity", "method": {"name": "r²SCAN", "program": "The DFT code and BoltzTraP2 26.3.1", "known_error": "In our tests on 28 metals, its plasma frequencies missed the measured ones by 13% in the median and were mostly too high, most of all in the magnets Fe and FeSn, at 1.7 and 2.6 times the measured."}, "notes": ["BoltzTraP2 interpolated the bands from 418 irreducible k-points. The sums over the Fermi surface are at 300 K, without spin–orbit coupling. The plasma frequency is Drude's, unscreened. All electrons are taken to have one mean free path λ, which isn't calculated. Correlations that make electrons heavier are left out.", "These are the figures of the magnetic order that is given, and can change much with that order.", "The remaining notes are on the crystal's structure and ground state.", "r²SCAN can give a metal moments that are too large, or that the real one lacks, and can choose the wrong order."], "caution": "The crystal's structure or ground state is in some doubt; see the notes after the results.", "values": {"plasma_frequency_eV": 1.67, "rms_fermi_velocity_1e5_m_per_s": 2.59, "resistivity_times_mean_free_path_1e-16_ohm_m2": 50.1, "lowest_plasma_frequency_eV": 0.88, "highest_plasma_frequency_eV": 2.22, "resistivity_times_mean_free_path_along_best_axis_1e-16_ohm_m2": 29.5, "resistivity_times_mean_free_path_along_worst_axis_1e-16_ohm_m2": 138}, "structure": {"cell": {"a": 9.565, "b": 5.703, "c": 6.626, "beta": 90.18}, "sites": [["La", "2a", 0, 0, 0], ["La", "4c", 0.1715, 0.4837, 0.6611], ["V", "2b", 0, 0.0491, 0.5], ["V", "4c", 0.1974, 0.4522, 0.1576], ["N", "4c", 0.0746, 0.2479, 0.316], ["N", "4c", 0.1505, 0.9175, 0.6384], ["N", "4c", 0.2354, 0.7462, 0.0393]], "relaxed_in": "r²SCAN", "starting_structure": "a calculated one from the Alexandria database"}, "ground_state": {"method": "r²SCAN", "program": "dft", "energy_above_hull_meV_per_atom": 57, "magnetic_order": "antiferromagnetic"}, "notes_on_the_results": {"notes": ["The plasma frequency is 2.22 eV along b, 1.63 at 19° from [10−1] and 0.88 at 2° from [101], with a root mean square of 1.67. On their own k-mesh, these sums have 0.24 states per eV and atom at the Fermi level.", "The resistivity times λ is 29.5 × 10⁻¹⁶ Ω m² along b, 53.3 at 25° from [10−1] and 138 at 4° from [101], with a harmonic mean of 50.1.", "The remaining notes are on the crystal's structure and ground state.", "The crystal's relaxation began in space group P3_121 with 12 atoms in the primitive cell, and didn't keep that symmetry.", "Against the structure on which the magnetic orders were first compared, the lowest one's relaxation strains the crystal by up to 2.1% and shifts atoms by up to 0.20 Å."]}, "run_times": {"this_property": ["r²SCAN single point with band energies, 5 runs (24 atoms, 270 k-points, spin-polarised): from 73 s (bands at 59 k-points) to 4.4 min (bands at 320 k-points) on 16 vCPUs (AMD EPYC), summing to 15 min.", "BoltzTraP2, band interpolation and Boltzmann transport, 3 runs (24 atoms): from 4 s (14 bands, 59 irreducible k-points) to 5 s (16 bands, 418 irreducible k-points) on 4 vCPUs (AMD EPYC), summing to 14 s.", "Together these used 4.0 vCPU-hours."]}}